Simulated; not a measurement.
{"formula": "RbCuWS4", "space_group": "P2_1/m", "property": "refractive index and optical absorption", "method": {"name": "r²SCAN+rVV10 by independent particles, moved to HSE06's gap, without excitons, local fields, phonons or spin–orbit coupling", "program": "dft", "known_error": "In our tests on 54 crystals with direct gaps over 1.2 eV, it missed the refractive index measured below the gap by 3% on average, while Abbe numbers were about a quarter too high, and absorption near the edge was often only half the measured."}, "notes": ["If p, d or f levels of W form a band edge, spin–orbit coupling mixes them, which can brighten a weak or forbidden transition, though not one that parity forbids, and can shrink the spread between polarisations.", "The onsets share the error of HSE06's gap. In our tests on nine compounds of Cu with an early transition metal, HSE06 was usually too wide, by 0.3 eV on average, and in two such oxides of Ag it was within 0.25.", "Coordinates of k are in the reciprocal axes of the conventional cell.", "The remaining notes are on the crystal's structure and ground state.", "r²SCAN+rVV10 puts Cu's and Ag's filled d levels too high, so such a compound's gap is typically 0.6 to 1.1 eV too narrow, and can close."], "caution": "The crystal's structure or ground state is in some doubt; see the notes after the results.", "values": {"refractive_index_at_long_wavelengths": 2.38, "electronic_permittivity": 5.66, "refractive_index_at_589_nm": 2.61, "refractive_index_at_589_nm_by_polarisation": {"nearly perpendicular to the ab plane": 2.47, "along b": 2.52, "at 9° from a": 2.83}, "birefringence_at_long_wavelengths": 0.277, "birefringence_at_589_nm": 0.358, "abbe_number": null, "onset_of_direct_absorption_at_1_per_μm_eV": 2.68, "onset_above_band_gap_eV": 0.43, "onset_of_direct_absorption_at_10_per_μm_eV": 2.84, "direct_absorption_at_589_nm_per_μm": 0, "efficiency_of_an_ideal_solar_cell_0.5_μm_thick_by_direct_absorption_percent": 9.1}, "structure": {"cell": {"a": 5.433, "b": 7.203, "c": 9.466, "beta": 106.58}, "sites": [["Rb", "2e", 0.1956, 0.25, 0.3611], ["Cu", "2e", 0.6466, 0.25, 0.7916], ["W", "2e", 0.1469, 0.25, 0.7905], ["S", "2e", 0.8072, 0.25, 0.5898], ["S", "2e", 1.0076, 0.25, 0.986], ["S", "4f", 0.3832, 0.0005, 0.7923]], "relaxed_in": "r²SCAN+rVV10", "starting_structure": "a calculated one from the Alexandria database"}, "ground_state": {"method": "r²SCAN+rVV10", "program": "dft", "energy_above_hull_meV_per_atom": 31, "magnetic_order": "none"}, "notes_on_the_results": {"notes": ["Every transition is moved up by 0.67 eV, which makes the least direct gap 2.47 eV, as in HSE06. The band gap in HSE06 is 2.25 eV, and without phonons nothing is absorbed between the two.", "The transition across r²SCAN+rVV10's least direct gap, at the zone-boundary point k = (0.5, 0, 0), is weak: its Kane energy 2|p|²/m is 0.08 eV, as a mean over polarisations. The first transition at that point whose mean Kane energy is 1 eV or more lies 1.68 eV higher.", "Some polarisation reaches 1 per μm at 2.50 eV, and at 2.77 eV all of them do, a spread of 0.27 eV. The first polarisation lies along b and the last at 32° from a, 90° apart.", "Up to 9 eV, the mean ε₂, smoothed by 0.1 eV, has 5 peaks, of which the lowest in energy and the most prominent are 4.7 at 3.2 eV, 7.7 at 4.4 eV, 5.7 at 5.7 eV and 5.7 at 6.6 eV.", "The mean index rises by 0.3062 from 656 to 486 nm, for an Abbe number of 5.3, which doesn't count, since the crystal absorbs at or near those wavelengths.", "Sunlight (AM1.5G) offers 9.8 mA/cm² above the band gap of 2.25 eV, of which a film 500 nm thick on a mirror, with no reflection at its front, absorbs 5.1 by direct transitions. With only the radiative loss of a perfect absorber with that gap, a film's efficiency would be 9.1%.", "The remaining notes are on the crystal's structure and ground state.", "The crystal lies 31 meV per atom above another structure of this formula, one from our own calculations in space group I-4."]}, "run_times": {"this_property": ["HSE06 single point with band energies (14 atoms, 36 k-points, bands at 8 k-points): 15 s on 16 vCPUs (AMD EPYC).", "r²SCAN+rVV10 single point with independent-particle optics (14 atoms, 54 k-points, 141 bands, k·p interpolation between the k-points): 1.7 min on 4 vCPUs (Intel Xeon).", "r²SCAN+rVV10 single point with independent-particle optics (14 atoms, 54 k-points, 1 k-point for the optics, 35 empty bands): 62 s on 4 vCPUs (Intel Xeon).", "Together these used 15 vCPU-minutes."]}}